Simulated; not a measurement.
{"material": "AlN with Zn on 4.17% of the cation sites and Hf on 4.17% of the cation sites, stress-free", "series": ["AlN with 2 X on cation sites and 2 Hf on cation sites, in a cell of 48 formula units, stress-free: the element X changes", "AlN with 2 Zn on cation sites and 2 X on cation sites, in a cell of 48 formula units, stress-free: the element X changes", "Wurtzites with 2 Zn on cation sites and 2 Hf on cation sites, in a cell of 48 formula units, stress-free: the host changes", "AlN with n Zn on cation sites and n Hf on cation sites, in a cell of 48 formula units, stress-free: the number n changes"], "method": "Plane-wave PAW DFT in our DFT code, with static nuclei, in a neutral periodic cell of 48 formula units, Al44Zn2Hf2N48. Structures were searched with the learned potential PET-MAD, which also proposed the steps, and relaxed on r²SCAN+rVV10's forces at the k-point (¼, ¼, ¼). Values in r²SCAN, PBEsol and LDA are each relaxed again in that functional, on its own lattice, and HSE06's are single points on the r²SCAN+rVV10 structures. Energies, gaps and charges are taken on four k-points that include Γ, after a search for lower electronic states, which also tries spin in the main method, and in the others if the gap is narrow. A gap is between the last filled and the first empty level there, a defect's included. The smooth cutoff is centred at 570 eV, or 510 eV in HSE06. The cell's size and c/a are free, and it keeps its hexagonal shape. The cations are in one fixed quasi-random arrangement. Coordinations are Hoppe's effective ones, with their weighted bond lengths. The dopants' and vacancies' sites aren't searched again in the reversed state, so it can differ in energy. Uniform reversal is a climbing elastic band on which the columns of atoms along c are held in step. The atoms are otherwise free. A barrier is its top over the starting state. That top wasn't tested for a second unstable direction, so a lower way may lie beside it. The polarisation is half the charge that a reversal moves along c, by Berry phases. Those phases, and the images' and the reversed state's energies, are at (¼, ¼, ¼). The steepest slope is the field along c at which the band's own path would run downhill throughout. Nothing is relaxed in a field, so it only estimates the intrinsic coercive field. Real films switch by nuclei and moving walls, at lower fields. The free path holds no atoms, and its barrier depends on the cell's size. It was searched with PET-MAD, on which its way between the saddles rests. The other methods have only the saddle that is highest in the main one.", "known_errors": ["The checks against measurements give mean differences, for r²SCAN+rVV10 unless another method is named. Our marks were set beforehand. A value's is in brackets, and changes between compositions or stresses have to be within 50% of their size, with 80% going the right way.", "The polarisation, against the remanent one of AlScN, AlBN, AlYN, AlGdN, GaScN and ZnMgO films: 7% off on 15 values (mark 10%); the changes are 37% off; 6 of 6 go the right way. This met our marks.", "The steepest slope of a uniform reversal's energy against its polarisation, in stress-free cells, against alloy films' coercive fields: 4.0 times as large on 9 values (mark 50%). This missed our marks. In clamped AlScN it's 6 times. Films switch by nuclei and moving walls.", "That slope's relative changes, against those of coercive fields: the changes are 39% off; 12 of 14 go the right way. This met our marks.", "Barriers have no measured values. Other dopants weren't checked, nor the effects of vacancies.", "VASP's r²SCAN+rVV10 differs by 1% on 6 barriers (of 228 meV per formula unit on average).", "In undoped crystals, on 24 barriers (of 409 meV per formula unit on average), the differences from the RPA are 3% for r²SCAN+rVV10, 4% for r²SCAN, 8% for PBEsol, 4% for LDA and 2% for HSE06.", "The free path is searched twice, the second time harder, and the lower sound one is kept. ", "Our DFT code warns that the Berry phases' mesh is coarse, but 2×2×4 k-points changed 7 polarisations by 0.2% at most.", "Another quasi-random arrangement of the dopants changed 12 uniform barriers by 4% on average, and 19 meV per formula unit at most."], "starting_state": {"r²SCAN+rVV10": {"a_A": 3.131, "c_A": 4.995, "c_over_a": 1.596, "mean_u": 0.3826, "least_and_most_buckling_of_a_column_A": [0.5, 0.62], "volume_per_cation_site_A3": 21.2, "by_element": {"Al": {"coordination": 4.0, "bond_A": 1.892, "bader_charge_e": 2.5}, "Zn": {"coordination": 4.0, "bond_A": 2.028, "bader_charge_e": 1.09}, "Hf": {"coordination": 4.0, "bond_A": 2.03, "bader_charge_e": 2.34}, "N": {"coordination": 3.9, "bond_A": 1.9, "bader_charge_e": -2.43}}}, "gap_eV": {"r²SCAN+rVV10": 4.21, "HSE06": 5.0}}, "uniform_reversal": {"by the layered hexagonal structure": {"motion": "Each buckled layer flattens, and buckles the other way.", "barrier_meV_per_formula_unit": {"r²SCAN+rVV10": 207.9, "r²SCAN": 217.0, "PBEsol": 176.1, "LDA": 175.2, "HSE06": 205.1}, "polarisation_uC_per_cm2": {"r²SCAN+rVV10": 131.5, "r²SCAN": 131.3, "PBEsol": 130.5, "LDA": 132.6}, "steepest_slope_as_a_field_there_and_back_MV_per_cm": {"r²SCAN+rVV10": [28.0, 27.8], "r²SCAN": [28.6, 28.9], "PBEsol": [24.2, 24.1], "LDA": [24.6, 24.4]}, "reversed_state's_energy_meV_per_formula_unit": {"r²SCAN+rVV10": 3.0, "r²SCAN": 3.0, "PBEsol": 2.9, "LDA": 2.9}, "r²SCAN+rVV10": {"anions'_mean_travel_against_the_cations_A": 1.171, "effective_charge_of_an_anion_over_that_travel_e": -2.97, "images": {"charge_switched_uC_per_cm2": [0.0, 8.5, 21.2, 40.3, 67.1, 101.9, 134.0, 162.6, 197.0, 223.3, 242.0, 254.5, 263.0], "energy_meV_per_formula_unit": [0.0, 16.3, 61.9, 126.9, 185.2, 206.6, 203.8, 208.1, 185.9, 127.3, 63.2, 18.8, 3.0], "largest_force_left_eV_per_A": 0.07}}, "top": {"r²SCAN+rVV10": {"a_A": 3.293, "c_A": 4.275, "c_over_a": 1.298, "mean_u": 0.5258, "least_and_most_buckling_of_a_column_A": [-0.12, -0.09], "volume_per_cation_site_A3": 20.07, "by_element": {"Al": {"coordination": 4.3, "bond_A": 1.932, "bader_charge_e": 2.52}, "Zn": {"coordination": 4.4, "bond_A": 2.056, "bader_charge_e": 1.14}, "Hf": {"coordination": 4.8, "bond_A": 2.07, "bader_charge_e": 2.36}, "N": {"coordination": 4.3, "bond_A": 1.941, "bader_charge_e": -2.46}}}, "gap_eV": {"r²SCAN+rVV10": 3.5, "HSE06": 4.27}}}}, "lowest_free_path_found": {"search": "PET-MAD relaxed 10 paths, towards 1 reversed state. The one that was kept, by its r²SCAN+rVV10 top, began as the route by the layered hexagonal structure, taken by single columns. It has 21 high summits in PET-MAD, of which r²SCAN+rVV10 refined 1.", "barrier_meV_per_formula_unit": {"r²SCAN+rVV10": 84.7, "r²SCAN": 81.0, "PBEsol": 82.8, "LDA": 86.3, "HSE06": 81.5}, "r²SCAN+rVV10": {"barrier_eV_per_cell": 4.07, "barrier_over_the_lowest_uniform_one": 0.41, "columns_at_the_top": {"under a fifth of the way": 14, "on their way": 1, "over four fifths of the way": 9}}, "top": {"r²SCAN+rVV10": {"a_A": 3.138, "c_A": 5.069, "c_over_a": 1.615, "mean_u": 0.479, "least_and_most_buckling_of_a_column_A": [-0.64, 0.65], "volume_per_cation_site_A3": 21.61, "by_element": {"Al": {"coordination": 3.9, "bond_A": 1.887, "bader_charge_e": 2.5}, "Zn": {"coordination": 3.9, "bond_A": 2.024, "bader_charge_e": 1.08}, "Hf": {"coordination": 4.0, "bond_A": 2.029, "bader_charge_e": 2.35}, "N": {"coordination": 3.9, "bond_A": 1.895, "bader_charge_e": -2.44}}}, "gap_eV": {"r²SCAN+rVV10": 3.7, "HSE06": 4.44}}}, "changes": {"from": "AlN, stress-free", "the barrier to uniform reversal by the layered hexagonal structure, in meV per formula unit": {"r²SCAN+rVV10": -18.3, "r²SCAN": -17.8, "PBEsol": -18.4, "LDA": -18.9, "HSE06": -18.5, "methods_agree_on_the_sign": "yes"}, "the barrier on the lowest free path found, in meV per formula unit": {"r²SCAN+rVV10": -10.3, "r²SCAN": -10.4, "PBEsol": -9.7, "LDA": -9.7, "HSE06": -10.5, "methods_agree_on_the_sign": "yes"}, "the polarisation that reverses by the layered hexagonal structure, in μC/cm²": {"r²SCAN+rVV10": -3.5, "r²SCAN": -3.4, "PBEsol": -3.3, "LDA": -3.4, "methods_agree_on_the_sign": "yes"}}, "r²SCAN+rVV10_structure_at_the_top_by_the_layered_hexagonal_structure": {"cell_A": [[9.879, 0.0, 0.0], [0.0, 11.407, 0.0], [0.0, 0.0, 8.55]], "fractional_positions": {"Al": "0.0011 0.0001 0.9648; 0.1672 0.2477 0.9647; 0.0001 0.1668 0.2119; 0.1634 0.4153 0.2045; 0.9989 0.0012 0.4633; 0.1629 0.2479 0.4635; 0.0000 0.1661 0.7162; 0.1606 0.4139 0.7246; 0.9971 0.5005 0.9649; 0.1638 0.7536 0.9639; 0.0036 0.6665 0.2134; 0.1664 0.9183 0.2173; 0.9961 0.4991 0.4635; 0.1636 0.7530 0.4645; 0.0023 0.6652 0.7151; 0.1667 0.9191 0.7105; 0.3318 0.0013 0.9689; 0.4996 0.2473 0.9597; 0.3329 0.1673 0.2168; 0.5029 0.4097 0.2125; 0.5030 0.2445 0.4673; 0.3318 0.1643 0.7104; 0.3350 0.4991 0.9592; 0.4991 0.7549 0.9545; 0.3292 0.6695 0.2045; 0.4970 0.9215 0.2172; 0.4979 0.7564 0.4746; 0.3298 0.6717 0.7242; 0.4988 0.9226 0.7112; 0.6668 0.9993 0.9656; 0.8329 0.2482 0.9639; 0.6672 0.1655 0.2131; 0.8350 0.4118 0.2130; 0.6696 0.9997 0.4627; 0.8342 0.2477 0.4641; 0.6684 0.1640 0.7149; 0.8367 0.4140 0.7149; 0.6664 0.4963 0.9499; 0.8368 0.7525 0.9541; 0.8365 0.9202 0.2133; 0.6722 0.4954 0.4774; 0.8391 0.7535 0.4747; 0.6679 0.6683 0.7109; 0.8346 0.9202 0.7148", "Zn": "0.3315 0.0018 0.4595; 0.5015 0.4107 0.7155", "Hf": "0.3337 0.4987 0.4727; 0.6671 0.6665 0.2193", "N": "0.9999 0.0025 0.2256; 0.1644 0.2515 0.2252; 0.9991 0.1656 0.4780; 0.1543 0.4118 0.4804; 0.0000 0.0011 0.7289; 0.1651 0.2492 0.7294; 0.9995 0.1666 0.9764; 0.1651 0.4168 0.9750; 0.9989 0.5001 0.2245; 0.1663 0.7495 0.2256; 0.0012 0.6642 0.4784; 0.1563 0.9138 0.4752; 0.9986 0.5001 0.7302; 0.1641 0.7522 0.7292; 0.9987 0.6669 0.9762; 0.1637 0.9163 0.9798; 0.3315 0.0017 0.2120; 0.5014 0.2455 0.2276; 0.3311 0.1772 0.4755; 0.5114 0.4104 0.4644; 0.3314 0.9996 0.7398; 0.5011 0.2380 0.7264; 0.3326 0.1695 0.9790; 0.5013 0.4163 0.9862; 0.3310 0.5015 0.2221; 0.4887 0.7548 0.2306; 0.3321 0.6772 0.4825; 0.5091 0.9169 0.4773; 0.3232 0.5046 0.7316; 0.5002 0.7519 0.7248; 0.3338 0.6689 0.9727; 0.5018 0.9166 0.9781; 0.6684 0.9988 0.2248; 0.8344 0.2481 0.2266; 0.6703 0.1642 0.4763; 0.8360 0.4136 0.4775; 0.6686 0.9992 0.7298; 0.8337 0.2491 0.7277; 0.6679 0.1657 0.9779; 0.8322 0.4153 0.9768; 0.6700 0.4906 0.2318; 0.8449 0.7555 0.2321; 0.6672 0.6674 0.4808; 0.8345 0.9180 0.4780; 0.6767 0.5040 0.7224; 0.8355 0.7516 0.7226; 0.6674 0.6675 0.9705; 0.8344 0.9158 0.9765"}}, "run_times": ["one route's r²SCAN+rVV10 relaxations and elastic bands in our DFT code, with starts and steps from PET-MAD (96 atoms): 664 s on 8 vCPUs (AMD EPYC).", "a search for paths with PET-MAD, and its r²SCAN+rVV10 saddles in our DFT code, 2 runs (96 atoms): 2,800 to 5,727 s each on 16 vCPUs (AMD EPYC).", "r²SCAN+rVV10 single points in our DFT code, with a search for lower electronic states and Bader charges (96 atoms): 339 s on 16 vCPUs (AMD EPYC).", "the phases, bands and saddle relaxed again in r²SCAN, in our DFT code, with steps from PET-MAD (96 atoms): 486 s on 8 vCPUs (AMD EPYC).", "r²SCAN single points in our DFT code, with a search for lower electronic states (96 atoms): 174 s on 16 vCPUs (AMD EPYC).", "the phases, bands and saddle relaxed again in PBEsol, in our DFT code, with steps from PET-MAD (96 atoms): 486 s on 8 vCPUs (AMD EPYC).", "PBEsol single points in our DFT code, with a search for lower electronic states (96 atoms): 65 s on 16 vCPUs (AMD EPYC).", "the phases, bands and saddle relaxed again in LDA, in our DFT code, with steps from PET-MAD (96 atoms): 330 s on 8 vCPUs (AMD EPYC).", "LDA single points in our DFT code, with a search for lower electronic states (96 atoms): 39 s on 16 vCPUs (AMD EPYC).", "HSE06 single points in our DFT code, with a search for lower electronic states (96 atoms): 36 s on one H200.", "r²SCAN+rVV10 single points in our DFT code, with a search for lower electronic states and Berry phases (96 atoms): 268 s on 16 vCPUs (AMD EPYC).", "r²SCAN single points in our DFT code, with a search for lower electronic states and Berry phases (96 atoms): 209 s on 16 vCPUs (AMD EPYC).", "PBEsol single points in our DFT code, with a search for lower electronic states and Berry phases (96 atoms): 65 s on 16 vCPUs (AMD EPYC).", "LDA single points in our DFT code, with a search for lower electronic states and Berry phases (96 atoms): 36 s on 16 vCPUs (AMD EPYC)."]}